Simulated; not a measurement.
{"formula": "K2SO4", "space_group": "Pnma", "property": "the electronic and static permittivities, Born charges and optical vibrations at Γ", "method": {"name": "the dielectric response, starting from the crystal as relaxed in HSE06+D3", "program": "our DFT code", "run_in": "HSE06+D3", "as_run": ["Our DFT code calculated the response to a field and the vibrations at Γ by perturbation theory in HSE06+D3, for the relaxed crystal. The force constants come from a coarser k-mesh than usual, and are corrected by the change that r²SCAN shows between the two."], "by_quantity": ["birefringence: HSE06+D3, of the electrons alone, at long wavelengths; in size", "refractive index: HSE06+D3, of the electrons alone, at long wavelengths"], "in_general": "Perturbation theory gives the electronic permittivity and, except in most magnets, the Born charges. Where it can't take the ground state's functional, another stands in. Harmonic vibrations give the ions' part. Against measurements, r²SCAN's electronic permittivity was typically 5% off (HSE06's 2%), at worst 31% high or 66% low, and the top frequency 3%. Across 120 crystals, r²SCAN's static permittivity was typically 4% off below 20, and 21% above. Our DFT code gives the electrons' response and force constants. A repeat uses VASP. Our own scripts take slopes where runs give only forces or Berry phases, impose symmetry and sum rules, find the modes, and apply Gonze and Lee's formulas."}, "notes": ["Our DFT code calculated the response to a field and the vibrations at Γ by perturbation theory in HSE06+D3, for the relaxed crystal. The force constants come from a coarser k-mesh than usual, and are corrected by the change that r²SCAN shows between the two."], "values": {"electronic_permittivity": 2.25, "static_permittivity": 6.0, "refractive_index": 1.502, "birefringence": 0.006, "lowest_optical_vibration_at_Γ_in_cm⁻¹": 46, "highest_vibration_at_Γ_without_the_longitudinal_shift_in_cm⁻¹": 1205, "highest_vibration_at_Γ_with_the_longitudinal_shift_in_cm⁻¹": 1230}, "structure": {"cell": {"a": 7.378, "b": 5.686, "c": 9.95}, "sites": [["K", "4c", 0.0122, 0.25, 0.2023], ["K", "4c", 0.3291, 0.25, 0.9103], ["S", "4c", 0.2673, 0.25, 0.5797], ["O", "4c", 0.2016, 0.25, 0.4392], ["O", "4c", 0.4662, 0.25, 0.5835], ["O", "8d", 0.1971, 0.0382, 0.648]], "relaxed_in": "HSE06+D3", "starting_structure": "a measured one from the Crystallography Open Database"}, "notes_on_the_results": {"notes": ["Electronic permittivity ε∞, with the ions held: 2.27 along a, 2.25 along b and 2.25 along c, with a mean of 2.25. Well below the gap and above the vibrations, the mean gives a refractive index of 1.502, and the birefringence is 0.006.", "Born charges in e, as means over directions: K1 +1.24, K2 +1.20, S +3.29, O1 −1.45 (principal values −2.17, −1.09 and −1.07), O2 −1.40 (principal values −2.19, −1.02 and −1.00), O3 −1.44 (principal values −2.19, −1.08 and −1.05).", "Static permittivity, with the ions free and the cell held: 5.16 along a, 6.71 along b and 6.08 along c, with a mean of 5.98. Of the 3.73 that the ions add to the mean, 0.66 comes from the vibration at 157 cm⁻¹ (kinetic energy 51% K and 41% O), 0.47 from that at 85 cm⁻¹ (88% O) and 0.42 from that at 184 cm⁻¹ (56% K, 30% O and 14% S). The polar vibrations' mean frequency, weighted by what each adds and taken over inverse squares, is 137 cm⁻¹.", "Optical vibrations at Γ, without the longitudinal shift, run from 46 to 1205 cm⁻¹, and number 81. The lowest one's kinetic energy is 66% O, 23% K and 11% S, and the highest one's 55% O and 45% S. With the field that a long polar wave brings, the highest frequency in any direction is 1230 cm⁻¹."]}, "run_times": {"this_calculation": ["Our DFT code, HSE06+D3 DFPT Γ-point phonons with their ground state (28 atoms, 12 k-points): 20 min on 32 vCPUs (Intel Xeon).", "Our DFT code, r²SCAN DFPT Γ-point phonons with their ground state, 2 runs (28 atoms): 4.5 min (12 k-points) and 5.0 min (24 k-points) on 16 vCPUs.", "Our DFT code, HSE06 single point (28 atoms, 8 k-points): 35 s on 16 vCPUs (AMD EPYC).", "Our DFT code, HSE06 DFPT permittivity and Born charges with their ground state (28 atoms, 8 k-points): 7.0 min on 16 vCPUs (AMD EPYC).", "Together these used 15 vCPU-hours."]}}